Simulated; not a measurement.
{"formula": "BaSr3Sn4O12", "space_group": "Pm", "property": "electric field gradients and quadrupole couplings", "method": {"name": "r²SCAN", "program": "dft", "known_error": "In our tests on 74 crystals, 83 quadrupole couplings of various elements lay typically 10% from the measured ones, and within 25% four times in five, though small ones can be far off."}, "notes": ["The gradients are for atoms at rest. Vzz is the tensor's principal value of largest size. A coupling is the size of eQVzz/h, for the isotope's tabulated quadrupole moment Q (Stone, IAEA, INDC(NDS)-0833, 2021). A site's number counts its element's sites in the structure's order.", "Spin–orbit coupling is left out, which can move the gradients at and beside Sn. In our tests it moved some heavy elements' by next to nothing, and Bi's in Bi₂Se₃ by over half.", "The remaining notes are on the crystal's structure and ground state.", "The gap of an oxide of Zn, Cd, In or tetravalent Sn in r²SCAN is often half the real one."], "caution": "Some of these results are doubtful; see the notes after them.", "structure": {"cell": {"a": 5.768, "b": 8.126, "c": 5.757, "beta": 89.8}, "sites": [["Ba", "1a", 0.0054, 0, 0.0071], ["Sr", "1a", 0.4963, 0, 0.5182], ["Sr", "1b", -0.0022, 0.5, 0.9775], ["Sr", "1b", 0.5023, 0.5, 0.4823], ["Sn", "2c", 0.5017, 0.2524, 0.9992], ["Sn", "2c", 1.0019, 0.252, 0.4964], ["O", "1a", 0.544, 0, 0.9779], ["O", "1a", 0.9403, 0, 0.5023], ["O", "1b", 0.0625, 0.5, 0.4958], ["O", "1b", 0.4382, 0.5, 0.0192], ["O", "2c", 0.2341, 0.232, 0.7658], ["O", "2c", 0.2809, 0.2168, 0.2769], ["O", "2c", 0.7312, 0.2866, 0.7273], ["O", "2c", 0.7754, 0.2822, 0.2247]], "relaxed_in": "r²SCAN", "starting_structure": "a calculated one from the Materials Project"}, "values": {"sites": {"Ba": {"Vzz_1e21_V_per_m2": -4.91, "asymmetry": 0.21, "isotope": "137Ba", "quadrupole_coupling_size_MHz": 28.0, "highest_NQR_line_MHz": 14.1}, "Sr1": {"Vzz_1e21_V_per_m2": -4.93, "asymmetry": 0.6, "isotope": "87Sr", "quadrupole_coupling_size_MHz": 36.3, "highest_NQR_line_MHz": 5.88}, "Sr2": {"Vzz_1e21_V_per_m2": -3.36, "asymmetry": 0.41, "isotope": "87Sr", "quadrupole_coupling_size_MHz": 24.8, "highest_NQR_line_MHz": 4.07}, "Sr3": {"Vzz_1e21_V_per_m2": -4.66, "asymmetry": 0.42, "isotope": "87Sr", "quadrupole_coupling_size_MHz": 34.4, "highest_NQR_line_MHz": 5.65}, "Sn1": {"Vzz_1e21_V_per_m2": 0.58, "asymmetry": 0.99}, "Sn2": {"Vzz_1e21_V_per_m2": 0.77, "asymmetry": 0.64}, "O1": {"Vzz_1e21_V_per_m2": 10.1, "asymmetry": 0.13, "Vzz_axis": "along b (towards a neighbouring Sn)", "isotope": "17O", "quadrupole_coupling_size_MHz": 6.28, "highest_NQR_line_MHz": 1.88}, "O2": {"Vzz_1e21_V_per_m2": 9.83, "asymmetry": 0.11, "Vzz_axis": "along b (towards a neighbouring Sn)", "isotope": "17O", "quadrupole_coupling_size_MHz": 6.09, "highest_NQR_line_MHz": 1.82}, "O3": {"Vzz_1e21_V_per_m2": 9.43, "asymmetry": 0.04, "Vzz_axis": "along b (towards a neighbouring Sn)", "isotope": "17O", "quadrupole_coupling_size_MHz": 5.84, "highest_NQR_line_MHz": 1.75}, "O4": {"Vzz_1e21_V_per_m2": 9.41, "asymmetry": 0.09, "Vzz_axis": "along b (towards a neighbouring Sn)", "isotope": "17O", "quadrupole_coupling_size_MHz": 5.82, "highest_NQR_line_MHz": 1.74}, "O5": {"Vzz_1e21_V_per_m2": 9.88, "asymmetry": 0.14, "Vzz_axis": "towards a neighbouring Sn", "isotope": "17O", "quadrupole_coupling_size_MHz": 6.11, "highest_NQR_line_MHz": 1.83}, "O6": {"Vzz_1e21_V_per_m2": 9.61, "asymmetry": 0.1, "Vzz_axis": "towards a neighbouring Sn", "isotope": "17O", "quadrupole_coupling_size_MHz": 5.95, "highest_NQR_line_MHz": 1.78}, "O7": {"Vzz_1e21_V_per_m2": 9.54, "asymmetry": 0.05, "Vzz_axis": "towards a neighbouring Sn", "isotope": "17O", "quadrupole_coupling_size_MHz": 5.91, "highest_NQR_line_MHz": 1.77}, "O8": {"Vzz_1e21_V_per_m2": 9.67, "asymmetry": 0.06, "Vzz_axis": "towards a neighbouring Sn", "isotope": "17O", "quadrupole_coupling_size_MHz": 5.98, "highest_NQR_line_MHz": 1.79}}}, "ground_state": {"method": "r²SCAN", "program": "dft", "energy_above_hull_meV_per_atom": 10, "magnetic_order": "none"}, "notes_on_the_results": {"notes": ["By Löwdin's projections, O1's p orbital along the axis of Vzz holds 1.53 electrons, and the two across it 1.78 each on average; O2's p orbital along the axis of Vzz holds 1.53 electrons, and the two across it 1.77 each on average; O5's p orbital along the axis of Vzz holds 1.53 electrons, and the two across it 1.78 each on average. These counts move charge from anions to cations, so they compare only between sites with like neighbours, and to about 0.03 electron. In our tests such counts followed large changes of a gradient, but not always those of about 10%.", "Where the asymmetry is near 1, Vzz's sign and axis say little."]}, "run_times": {"this_property": ["r²SCAN single point with electric field gradients (20 atoms, 150 k-points): 15 s on 16 vCPUs (AMD EPYC).", "r²SCAN single point (20 atoms, 150 k-points): 24 s on 16 vCPUs (AMD EPYC).", "Together these used 10 vCPU-minutes."]}}